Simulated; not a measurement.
{"formula": "ScRhCu2", "space_group": "I4/mmm", "property": "optical response and colour of a metal", "method": {"name": "r²SCAN", "program": "dft", "known_error": "In our tests on 21 metals, its reflectance near 633 nm missed the measured one by 4 percentage points in the median, but by 19 to 28 in copper, TiN and AuAl₂, and in an earlier test by 38 in VN."}, "notes": ["The spectrum is that of independent particles, without local fields or spin–orbit coupling. The free electrons' damping isn't calculated, but taken as 0.1 eV. The transitions between bands are smeared by 0.1 eV, and their lifetimes, which would smooth peaks and dips, are left out.", "A reflectance is a flat surface's at normal incidence, and the colour is that of its mirror reflection in daylight. They and ε are means over polarisations. The film is free-standing and has that mean ε, and the sunlight is AM1.5G. The sphere is far smaller than the wavelength, and a value for a range is a mean over photon energy. The dip is the lowest clear local minimum from 390 to 750 nm, and its place is only rough.", "r²SCAN puts the filled d bands of Cu too high, so any transitions from them begin too low, in a true metal by some tenths of an eV.", "The lowest plasmon is taken as the first energy at which ε₁ rises through zero with an ε₂ under 2, or under 5 if that zero is sharp. The strongest peak of energy loss can lie far higher. Over 8 eV ε₁ often grazes zero, so the plasmon can be many eV wide, and another zero could have counted. Its energy hasn't been tested against measurement."], "structure": {"cell": {"a": 3.675, "c": 8.246}, "sites": [["Sc", "2a", 0, 0, 0], ["Rh", "2b", 0, 0, 0.5], ["Cu", "4d", 0, 0.5, 0.25]], "relaxed_in": "r²SCAN", "starting_structure": "a calculated one from the Alexandria database"}, "values": {"unscreened_plasma_energy_of_free_electrons_eV": 4.01, "least_unscreened_plasma_energy_over_polarisations_eV": 3.71, "polarisation_of_plasmon_and_onset": "along c", "lowest_plasmon_eV": 8.78, "interband_onset_eV": null, "reflectance_percent": {"450 nm": 49, "550 nm": 48, "633 nm": 48, "650 nm": 47}, "permittivity_at_633_nm": {"ε1": 6.2, "ε2": 22}, "dip_in_reflectance": {"wavelength_nm": 660, "reflectance_percent": 47}, "interband_ε2": {"0.5 eV": 28, "0.75 eV": 24, "1 eV": 22, "1.25 eV": 22, "1.5 eV": 24, "2 eV": 22, "3 eV": 25, "5 eV": 9.0}, "colour_CIELAB": {"L*": 75, "a*": 1, "b*": -1, "C*": 1}, "sunlight_absorbed_by_an_opaque_piece_percent": 47, "daylight_through_a_10_nm_film_percent": 23, "width_of_hyperbolic_range_eV": 0.0, "absorption_of_a_small_sphere_in_water_um2_per_um3": {"400 to 700 nm": 9.7, "700 to 1350 nm": 5.8}, "mean_interband_ε2_from_800_to_2500_nm": 23}, "ground_state": {"method": "r²SCAN", "program": "dft", "energy_above_hull_meV_per_atom": 69, "magnetic_order": "none"}, "notes_on_the_results": {"notes": ["The free electrons' plasma energy is 4.01 eV (3.7 across c and 4.6 along c). The plasmon is given for light polarised along c, where the crystal conducts best. That polarisation's ε₁ first rises through zero at 1.65 eV, but with an ε₂ of 8.8 that is too damped to count as a plasmon. The lowest zero that is sharp, or has little loss, is the plasmon at 8.78 eV.", "Up to 8 eV, the mean ε₂ of the transitions between bands has local peaks of 28 at 0.6 eV, 24 at 1.6 eV and 28 at 3.1 eV. For light polarised along c, the ε₂ of the transitions between bands is already over 1 at 0.3 eV, the lowest energy that is looked at, so no onset is given. A clear window, in which it stays under 1 just above the plasmon, is looked for only where the plasmon lies under 5 eV.", "At 633 nm, by axis, ε is 6.2 + 29i across c and 6.2 + 6.7i along c. Depending on the polarisation, it reflects 57% across c and 29% along c, a contrast of 27 points by the unrounded values.", "The absorption of a small sphere of it in water has no strong, clear peak between 0.5 and 5 eV, but rises to 59 μm² per μm³ by 5 eV. The sphere's plasmon needs ε₁ near −3.5 and a small ε₂.", "From 0.57 eV to 1.64 eV, ε₁ is negative for one polarisation and positive for another. But to count as hyperbolic it has to be larger in size than ε₂ in both, and no such range is 0.05 eV wide. Within that stretch it comes nearest at 0.96 eV, where ε is 16 + 24i across c and −15 + 23i along c."]}, "run_times": {"this_property": ["r²SCAN single point with independent-particle optics (4 atoms, 1,152 k-points, 288-point k-mesh for the optics, 62 bands, k·p interpolation between the k-points): 43 s on 4 vCPUs (Intel Xeon)."]}}